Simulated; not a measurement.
{"formula": "FeSnSbO6", "space_group": "P4_2nm", "property": "Raman spectrum", "method": {"name": "harmonic modes at Γ, from force constants by displacements in r²SCAN+U, and Born charges and Raman tensors by perturbation theory in PBEsol, with Placzek's formula for a powder's areas at 532 nm and 300 K, off resonance", "program": "The DFT code, with our own scripts for the modes, their symmetries and their areas", "known_error": "In our tests on 11 magnets with a gap, ten of them with a U, half of 62 measured Raman lines were met within 1.2%, and nine in ten within 3.8%."}, "notes": ["Strongest means of largest area. Widths aren't calculated, and a narrow line may stand taller.", "At third order the DFT code takes a magnet only in a GGA without a U, whose gap is usually far too narrow, and the response may then be several times too large. So the lines' areas, the permittivity and any longitudinal frequency are unsettled, and nothing that rests on them counts as a value.", "Only a few kinds of bond are examined in naming a mode's motion, so it may also stretch others.", "The magnetic order has less symmetry than the atoms, and the modes are averaged over its domains, so any splitting that it causes is left out.", "Polar modes are given at their transverse frequencies, with only the Raman area that is scattered within about 15 cm⁻¹ of those. Their longitudinal and oblique waves scatter at other frequencies, and are left out of the lines, the total and the shares.", "Scattering by magnons is left out.", "The values leave out spin–orbit coupling.", "The remaining notes are on the crystal's structure and ground state.", "In our tests on oxides, the gap in r²SCAN with a U missed measured ones by 0.5 eV on average, and was about as often too wide as too narrow.", "r²SCAN+U can choose the wrong magnetic order, or give one to a crystal that really has none."], "caution": "Some of these results are doubtful; see the notes after them.", "values": {"lines_allowed_by_symmetry": 34, "strongest_line_cm-1": null, "strongest_line_percent_of_area": null, "strongest_line_efficiency_1e-9_per_cm_per_sr": null, "total_efficiency_1e-9_per_cm_per_sr": null, "lines": [{"frequency_cm-1": 112, "symmetry": "E", "area_percent_of_strongest": null, "kinetic_energy_and_motion": "Sn 55%, Sb 36%"}, {"frequency_cm-1": 127, "symmetry": "B1", "area_percent_of_strongest": null, "kinetic_energy_and_motion": "O 100%"}, {"frequency_cm-1": 134, "symmetry": "E", "area_percent_of_strongest": null, "kinetic_energy_and_motion": "Fe 53%, Sb 25%, Sn 15%"}, {"frequency_cm-1": 160, "symmetry": "B2", "area_percent_of_strongest": null, "kinetic_energy_and_motion": "Sn 43%, Sb 32%, Fe 18%"}, {"frequency_cm-1": 215, "symmetry": "E", "area_percent_of_strongest": null, "kinetic_energy_and_motion": "Sn 53%, O 25%, Sb 17%"}, {"frequency_cm-1": 237, "symmetry": "E", "area_percent_of_strongest": null, "kinetic_energy_and_motion": "Fe 71%, O 19%"}, {"frequency_cm-1": 247, "symmetry": "B2", "area_percent_of_strongest": null, "kinetic_energy_and_motion": "Sb 46%, Sn 37%, O 17%"}, {"frequency_cm-1": 265, "symmetry": "E", "area_percent_of_strongest": null, "kinetic_energy_and_motion": "O 87%"}, {"frequency_cm-1": 274, "symmetry": "E", "area_percent_of_strongest": null, "kinetic_energy_and_motion": "O 45%, Sb 25%, Fe 18%"}, {"frequency_cm-1": 280, "symmetry": "E", "area_percent_of_strongest": null, "kinetic_energy_and_motion": "O 85%"}, {"frequency_cm-1": 290, "symmetry": "B2", "area_percent_of_strongest": null, "kinetic_energy_and_motion": "Fe 68%, O 16%"}, {"frequency_cm-1": 290, "symmetry": "A1", "area_percent_of_strongest": null, "kinetic_energy_and_motion": "Sn 62%, Sb 23%"}, {"frequency_cm-1": 311, "symmetry": "A1", "area_percent_of_strongest": null, "kinetic_energy_and_motion": "Fe 72%, Sb 26%"}, {"frequency_cm-1": 314, "symmetry": "E", "area_percent_of_strongest": null, "kinetic_energy_and_motion": "Sb 34%, Fe 25%, O 25%"}, {"frequency_cm-1": 329, "symmetry": "B1", "area_percent_of_strongest": null, "kinetic_energy_and_motion": "O 100%"}, {"frequency_cm-1": 364, "symmetry": "B1", "area_percent_of_strongest": null, "kinetic_energy_and_motion": "O 100%"}, {"frequency_cm-1": 441, "symmetry": "A1", "area_percent_of_strongest": null, "kinetic_energy_and_motion": "O 75%, Sb 17%; stretches Fe–O and Sb–O"}, {"frequency_cm-1": 449, "symmetry": "E", "area_percent_of_strongest": null, "kinetic_energy_and_motion": "O 98%; stretches Fe–O"}, {"frequency_cm-1": 481, "symmetry": "E", "area_percent_of_strongest": null, "kinetic_energy_and_motion": "O 96%; stretches Fe–O"}, {"frequency_cm-1": 520, "symmetry": "E", "area_percent_of_strongest": null, "kinetic_energy_and_motion": "O 96%; stretches Fe–O"}, {"frequency_cm-1": 537, "symmetry": "B2", "area_percent_of_strongest": null, "kinetic_energy_and_motion": "O 93%; stretches Fe–O"}, {"frequency_cm-1": 558, "symmetry": "A1", "area_percent_of_strongest": null, "kinetic_energy_and_motion": "O 99%; stretches Fe–O"}, {"frequency_cm-1": 561, "symmetry": "E", "area_percent_of_strongest": null, "kinetic_energy_and_motion": "O 97%; stretches Sb–O"}, {"frequency_cm-1": 586, "symmetry": "A1", "area_percent_of_strongest": null, "kinetic_energy_and_motion": "O 99%"}, {"frequency_cm-1": 602, "symmetry": "B2", "area_percent_of_strongest": null, "kinetic_energy_and_motion": "O 93%; stretches Fe–O"}, {"frequency_cm-1": 609, "symmetry": "E", "area_percent_of_strongest": null, "kinetic_energy_and_motion": "O 94%; stretches Sb–O"}, {"frequency_cm-1": 620, "symmetry": "E", "area_percent_of_strongest": null, "kinetic_energy_and_motion": "O 94%; stretches Sb–O"}, {"frequency_cm-1": 630, "symmetry": "A1", "area_percent_of_strongest": null, "kinetic_energy_and_motion": "O 100%; stretches Sb–O"}, {"frequency_cm-1": 637, "symmetry": "B2", "area_percent_of_strongest": null, "kinetic_energy_and_motion": "O 94%; stretches Sb–O"}, {"frequency_cm-1": 657, "symmetry": "B2", "area_percent_of_strongest": null, "kinetic_energy_and_motion": "O 89%"}, {"frequency_cm-1": 705, "symmetry": "B2", "area_percent_of_strongest": null, "kinetic_energy_and_motion": "O 90%; stretches Sb–O"}, {"frequency_cm-1": 720, "symmetry": "A1", "area_percent_of_strongest": null, "kinetic_energy_and_motion": "O 99%; stretches Sb–O and Fe–O"}, {"frequency_cm-1": 750, "symmetry": "A1", "area_percent_of_strongest": null, "kinetic_energy_and_motion": "O 99%; stretches Sb–O"}, {"frequency_cm-1": 774, "symmetry": "B2", "area_percent_of_strongest": null, "kinetic_energy_and_motion": "O 99%; stretches Sb–O"}], "optical_modes_by_where_symmetry_allows_them": {"Raman": "3B1 + 9B2", "Raman and infrared": "8A1 + 14E", "neither Raman nor infrared": "3A2"}, "mean_electronic_permittivity_in_PBEsol": null}, "structure": {"cell": {"a": 4.686, "c": 9.366}, "sites": [["Fe", "2a", 0, 0, 0], ["Sn", "2a", 0, 0, 0.3321], ["Sb", "2a", 0, 0, 0.666], ["O", "4c", 0.19, 0.19, 0.8298], ["O", "4c", 0.1994, 0.1994, 0.1641], ["O", "4c", 0.195, 0.195, 0.5045]], "relaxed_in": "r²SCAN+U (U = 2.5 eV on Fe)", "starting_structure": "a guess, made by putting other elements into another crystal's structure, and relaxing or resizing it with learned potentials"}, "ground_state": {"method": "r²SCAN+U", "program": "dft", "energy_above_hull_meV_per_atom": 0, "magnetic_order": "antiferromagnetic"}, "notes_on_the_results": {"notes": ["By the unsettled areas, the line of largest area, at 720 cm⁻¹ and of symmetry A1, has an efficiency of 4035 × 10⁻⁹ per cm and steradian, and 25% of the area of all the transverse lines. Together, they have 16192 × 10⁻⁹ per cm and steradian.", "The line at 558 cm⁻¹ is 80% as strong as the strongest, so the calculation's error could make them change places.", "In the vibration at 720 cm⁻¹, with the largest move of an atom taken as 0.1 Å, the first-order changes of length include −0.04 to +0.08 Å for Sb–O (1.98 to 1.99 Å long), −0.10 to −0.03 Å for Fe–O (2.02 to 2.03 Å long) and −0.04 to +0.06 Å for Sn–O (2.05 to 2.07 Å long).", "For the three strongest lines by the unsettled areas, the sites with at least 15% of the kinetic energy are: O3 (58%), O1 (20%) and O2 (20%) in the A1 line at 720 cm⁻¹; O2 (49%) and O1 (46%) in the A1 line at 558 cm⁻¹; O1 (52%), O2 (28%) and O3 (18%) in the E line at 449 cm⁻¹. An element's sites are numbered in the structure's order.", "With a least direct gap of only 0.64 eV in PBEsol, the Raman strengths are rough, and in our test a gap of 1.2 eV gave ZnO the wrong strongest line. They grow fast as a gap narrows, so any error in the gap shows in them, and a laser of 2.33 eV that is near the real gap, or above it, gives other strengths, by resonance.", "A separate calculation of its harmonic spectrum, by frozen waves, found no imaginary mode at its own wavevectors."]}, "run_times": {"this_property": ["r²SCAN+U finite-difference Γ-point phonons with their ground state (36 atoms, 32 k-points, spin-polarised): 20 min on 16 vCPUs (AMD EPYC).", "PBEsol single point (36 atoms, 24 k-points, spin-polarised): 41 s on 4 vCPUs (Intel Xeon).", "PBEsol single point, 2 runs (36 atoms, spin-polarised): 15 s (32 k-points) and 57 s (90 k-points) on 16 vCPUs (Intel Xeon).", "PBEsol DFPT Raman tensors and χ⁽²⁾ with their ground state (36 atoms, 45 k-points, 128-point k-mesh for the field's response in a reduced basis, spin-polarised): 88 min on 32 vCPUs (Intel Xeon).", "PBEsol DFPT permittivity and Born charges with their ground state (36 atoms, 32 k-points, further k-points of its own for the field's response, spin-polarised): 2.1 min on 16 vCPUs (Intel Xeon).", "PBEsol single point with band energies, 2 runs (36 atoms, 90 k-points, spin-polarised): 50 s (bands at 5 k-points) and 2.3 min (bands at 87 k-points) on 16 vCPUs (Intel Xeon).", "Together these used 54 vCPU-hours."]}}